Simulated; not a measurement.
{"formula": "HfAg2Zn3", "space_group": "P6/mmm", "property": "electric field gradients and quadrupole couplings", "method": {"name": "r²SCAN", "program": "dft", "known_error": "In our tests on 74 crystals, 83 quadrupole couplings of various elements lay typically 10% from the measured ones, and within 25% four times in five, though small ones can be far off."}, "notes": ["The gradients are for atoms at rest. Vzz is the tensor's principal value of largest size. A coupling is the size of eQVzz/h, for the isotope's tabulated quadrupole moment Q (Stone, IAEA, INDC(NDS)-0833, 2021).", "Spin–orbit coupling is left out, which can move the gradients at and beside Hf. In our tests it moved some heavy elements' by next to nothing, and Bi's in Bi₂Se₃ by over half."], "caution": "Some of these results are doubtful; see the notes after them.", "values": {"sites": {"Hf": {"Vzz_1e21_V_per_m2": 16.8, "asymmetry": 0.0, "isotope": "177Hf", "quadrupole_coupling_size_MHz": 1368, "highest_NQR_line_MHz": 293}, "Ag": {"Vzz_1e21_V_per_m2": -3.81, "asymmetry": 0.0}, "Zn": {"Vzz_1e21_V_per_m2": 2.36, "asymmetry": 0.7, "Vzz_axis": "at right angles to c", "isotope": "67Zn", "quadrupole_coupling_size_MHz": 6.97, "highest_NQR_line_MHz": 1.94}}}, "structure": {"cell": {"a": 5.108, "c": 4.395}, "sites": [["Hf", "1a", 0, 0, 0], ["Ag", "2c", "1/3", "2/3", 0], ["Zn", "3g", 0.5, 0, 0.5]], "relaxed_in": "r²SCAN", "starting_structure": "a guess, made by putting other elements into a known structure and scaling its cell"}, "ground_state": {"method": "r²SCAN", "program": "dft", "energy_above_hull_meV_per_atom": 150, "magnetic_order": "none"}, "notes_on_the_results": {"notes": ["At Hf and Ag, a coarser mesh of k-points may change the gradient by up to a quarter, or by 0.04 × 10²¹ V/m² where it is small."]}, "run_times": {"this_property": ["r²SCAN single point with electric field gradients, 2 runs (6 atoms): 26 s (2,535 k-points) and 43 s (4,864 k-points) on 4 vCPUs (AMD EPYC)."]}}